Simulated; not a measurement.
{"formula": "Zn2NBr", "space_group": "Pnma", "property": "relaxed structure and formation energy", "method": {"name": "r²SCAN", "program": "dft", "known_error": "On compounds other than oxides and halides in our tests, it missed measured formation enthalpies by 0.06 eV per atom and volumes by 1.6% on average. Its competing phases and elements may have used any of our builds. Put on one zero, their energies agreed within 0.13 meV per atom in nine of ten, but about one magnetic run in fifty ended in another state."}, "notes": ["A learned potential took the relaxation's first steps, and DFT finished it. No distortion of lower symmetry was looked for, except any that an order of spins or orbitals brings, so the crystal may be unstable against one.", "The hull is built from a list of measured and predicted phases of these elements, in the same method. Most of those were relaxed by a learned potential and then loosely by DFT, which in a few left the potential's cell as it was.", "A label such as Zn1 counts that element's sites, in the structure's order.", "The formation energy is relative to hcp Zn, N₂ molecules and solid Br₂.", "The gap in r²SCAN is typically 20 to 30% too narrow, by our tests."], "structure": {"cell": {"a": 6.207, "b": 6.094, "c": 7.644}, "sites": [["Zn", "4a", 0, 0, 0], ["Zn", "4c", 0.124, 0.25, 0.3219], ["N", "4c", 0.4269, 0.25, 0.3725], ["Br", "4c", 0.415, 0.25, 0.8848]], "relaxed_in": "r²SCAN", "before_relaxation": {"source": "a calculated one from the Open Quantum Materials Database", "space_group": "Pnma", "cell": {"a": 6.253, "b": 6.131, "c": 7.67}, "sites": [["Zn", "4a", 0, 0, 0], ["Zn", "4c", 0.1186, 0.25, 0.3251], ["N", "4c", 0.4229, 0.25, 0.3717], ["Br", "4c", 0.4109, 0.25, 0.8833]]}}, "values": {"formation_energy_eV_per_atom": -0.515, "energy_above_hull_meV_per_atom": 0, "cohesive_energy_eV_per_atom": 2.78, "band_gap_eV": 2.54, "gap_is_direct": true, "least_direct_gap_eV": 2.54, "density_g_per_cm3": 5.16, "volume_Å3_per_atom": 18.07, "magnetic_order": "none", "dimensions_of_bonding": 3, "is_polar": false, "nearest_neighbours_Å": {"Zn–N": 1.86, "Zn–Br": 2.59}, "neighbours": {"Zn1": "2 N at 1.86 Å (180° apart), 6 Zn (2 at 2.99, 2 at 3.05 and 2 at 3.10 Å) and 2 Br at 3.12 Å [2 more Br at 3.35 Å]", "Zn2": "2 N at 1.92 Å (141° apart), 3 Br (1 at 2.59 and 2 at 3.09 Å) and 4 Zn (2 at 2.99 and 2 at 3.10 Å) [distorted ZnN₂Br₃ trigonal bipyramid]", "N": "4 Zn (2 at 1.86 and 2 at 1.92 Å)", "Br": "5 Zn (1 at 2.59, 2 at 3.09 and 2 at 3.12 Å)"}, "lowest_mixture_of_other_formulas": [{"formula": "Zn3N2", "space_group": "Ia-3", "share_of_atoms": 0.625, "formation_energy_eV_per_atom": -0.029, "structure_is_from": "the Materials Project"}, {"formula": "ZnBr2", "space_group": "I4_1/acd", "share_of_atoms": 0.375, "formation_energy_eV_per_atom": -1.044, "structure_is_from": "the Materials Project"}], "energy_above_that_mixture_meV_per_atom": -105}, "measured": ["Measured on Zn2NBr (Pna21): band gap 3.28 eV."], "notes_on_the_results": {"notes": ["Through its 2 N and 2 Br, Zn1 shares edges with 4 Zn, and corners with 6 Zn (Zn–N/Br–Zn 100 to 117°). Through its 2 N and 3 Br, Zn2 shares edges with 4 Zn, and corners with 10 Zn (Zn–N/Br–Zn 100 to 160°).", "Another structure of this formula, one from the Materials Project in space group Pna2_1, is level with the crystal, and has nearly the same volume.", "The relaxed crystal is itself among the listed phases, one built by analogy with a form of Zn₂NI.", "No moments survive from a start with parallel spins.", "The band gap is direct, at Γ."]}, "run_times": {"relaxation_and_ground_state": ["The learned potential PET-MAD, first guess at the structure, which DFT may not use (16 atoms): 13 s on 4 vCPUs (AMD EPYC).", "r²SCAN single point, 2 runs (16 atoms): 19 s (36 k-points, spin-polarised) and 24 s (150 k-points) on 4 vCPUs (Intel Xeon).", "r²SCAN relaxation (16 atoms, 36 k-points, 5 steps): 15 s on 4 vCPUs (Intel Xeon).", "r²SCAN single point with band energies (16 atoms, 36 k-points, bands at 72 k-points): 13 s on 16 vCPUs (Intel Xeon).", "r²SCAN single point with band energies (16 atoms, 36 k-points, bands at 4 k-points): 12 s on 4 vCPUs (Intel Xeon).", "Together these used 9.0 vCPU-minutes."]}}